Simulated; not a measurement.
{"material": "Cd(0001) on HfO₂(110) (polar orthorhombic hafnia structure)", "family": "metal films on oxides and halides", "design": {"metal": "Cd(0001)", "substrate": "o-HfO2(110)"}, "interface": "Cd(0001) on HfO₂(110) (polar orthorhombic hafnia structure)", "metal_structure": "hcp", "model": "A clean film on a clean face, at 0 K. It is strained to a common cell with at least six of its atoms to a layer, and never to a smaller one or a multiple of that, even where the two lattices match, so it usually meets the face at many different sites. The work of adhesion is the work to part them, or twice the metal's surface energy if that is less. The contact angle follows from it by the Young–Dupré equation.", "method": "r²SCAN+rVV10 with PAW at 450 eV, in the DFT code. The learned potential PET-MAD searched for the face's reconstruction and the film's placing, and DFT relaxed the lowest that it found, with the ceramic's lower half held and the film's outer layers rigid. There is no dipole correction. Each material's crystal and surface energy, and an insulator's band edges, were calculated once beforehand, and aren't among this design's timed runs.", "check_against_measurements": {"summary": "The work of adhesion was compared with published wetting, mostly read at second hand (Harding 1970, Ogino 1973, Li 1992, Gladkikh 2015, and others). Nearly all is of liquid drops, whose works were divided by 0.78, the median ratio of the liquids' measured tensions to the calculated surface energies. On 46 pairs, changes were 0.73 J/m² off, against 0.84 for predicting none, but changes of substrate alone were no better than predicting none, and Fe, Co and Ni on silica came out about 1 J/m² too low. So the least change is supported only for a change of metal. A single contact angle, fitted to all pairs, does better, at 0.60. Pairs that reacted in the laboratory were left out, though some are allowed here, such as Ti on MgO. The angle was not scored, and the height and the barrier are unchecked. Three pairs that were found later, on Y₂O₃ and BaTiO₃, were missed by 0.4 to 0.6 J/m², and leave those figures nearly as they are. Only 16 of the listed crystals were compared, so the rest are unchecked, as are films of Sb, Bi and compounds.", "properties": {"work of adhesion": {"bar": "missed, with an error in a change of 0.73 J/m² where at most 0.45 was allowed, and 73% of signs right where 80% were needed", "least_change_taken_as_resolved": "0.8 J/m²"}}, "failed": {"a work of adhesion's change between two substrates": "an error in a change of 0.68 J/m², against a bar of 0.45 and 0.60 for predicting no change"}}, "work_of_adhesion_J_per_m2": 0.84, "work_to_part_J_per_m2": 0.84, "work_to_part_before_sides_relax_J_per_m2": 1.0, "work_to_part_by_PET_MAD_J_per_m2": 0.49, "contact_angle_degrees": 34, "metal_surface_energy_J_per_m2": 0.46, "ceramic_surface_energy_mean_of_both_faces_J_per_m2": 2.02, "first_layer_above_highest_ceramic_atom_angstrom": 2.56, "first_layer_to_nearest_ceramic_atom": {"Cd–O": {"least_angstrom": 2.3, "mean_angstrom": 2.97}, "Cd–Hf": {"least_angstrom": 3.29, "mean_angstrom": 3.43}}, "in_the_top_angstrom_of_a_cell_of_the_bare_face": "4 O and 2 Hf", "area_angstrom2": 73.1, "film_principal_strains": [-0.0189, -0.0234], "angle_as_laid_between_film_shortest_in_plane_bond_and_face_shortest_repeat_degrees": 29.9, "k_mesh": [5, 2, 1], "electron_barrier_with_HSE06_edges_eV": 2.4, "ceramic_HSE06_gap_on_its_mesh_eV": 6.14, "barrier_range_over_the_middle_atoms_eV": 0.29, "barrier_definition": "The bulk's HSE06 conduction edge, lined up on the electrostatic potential at the slab's middle atoms, less the slab's r²SCAN+rVV10 Fermi level. The range is the span of those atoms' line-ups. That span is between single sites of a thin, relaxed slab, and isn't the mean's error. In 173 test designs the innermost atoms alone moved the mean by at most about 0.25 eV.", "bulk_HSE06_and_r2SCAN_edges_seconds_on_16_CPUs": 103, "crystals": ["HfO₂ is indexed in Pca21, with a = 5.230 Å, b = 5.018 Å, c = 5.045 Å, as DFT relaxed it. It started from the Materials Project's entry mp-685097, which PET-MAD relaxed first."], "structure_relaxed_by_PET_MAD": {"cell_angstrom": [[0.0, 5.045, 0.0], [-14.496, 0.0, 0.0], [0.0, 0.0, 31.933]], "elements": ["O", "O", "O", "O", "O", "O", "Hf", "Hf", "Hf", "Hf", "O", "O", "O", "O", "Hf", "Hf", "Hf", "Hf", "O", "O", "O", "O", "O", "O", "O", "O", "O", "O", "O", "O", "Hf", "Hf", "Hf", "Hf", "O", "O", "O", "O", "Hf", "Hf", "Hf", "Hf", "O", "O", "O", "O", "O", "O", "O", "O", "O", "O", "O", "O", "Hf", "Hf", "Hf", "Hf", "O", "O", "O", "O", "Hf", "Hf", "Hf", "Hf", "O", "O", "O", "O", "O", "O", "Cd", "Cd", "Cd", "Cd", "Cd", "Cd", "Cd", "Cd", "Cd", "Cd", "Cd", "Cd", "Cd", "Cd", "Cd", "Cd", "Cd", "Cd", "Cd", "Cd", "Cd", "Cd", "Cd", "Cd", "Cd", "Cd", "Cd", "Cd", "Cd", "Cd", "Cd", "Cd", "Cd", "Cd", "Cd", "Cd", "Cd", "Cd", "Cd", "Cd"], "positions_angstrom": [[-2.454, 1.201, 5.5], [-9.702, 1.201, 5.5], [-6.848, 3.395, 5.515], [-14.096, 3.395, 5.515], [-2.361, 3.814, 5.672], [-9.609, 3.814, 5.672], [-4.039, 0.007, 5.947], [-11.287, 0.007, 5.947], [-0.706, 4.972, 5.973], [-7.954, 4.972, 5.973], [-5.944, 0.827, 6.04], [-13.192, 0.827, 6.04], [-4.441, 3.233, 6.796], [-11.689, 3.233, 6.796], [-2.484, 2.509, 7.228], [-9.733, 2.509, 7.228], [-6.286, 2.542, 7.247], [-13.534, 2.542, 7.247], [-0.796, 1.267, 7.596], [-8.044, 1.267, 7.596], [-3.631, 0.718, 7.706], [-10.879, 0.718, 7.706], [-0.757, 3.81, 7.702], [-8.005, 3.81, 7.702], [-5.897, 1.255, 9.059], [-13.146, 1.255, 9.059], [-3.083, 3.217, 9.101], [-10.331, 3.217, 9.101], [-5.81, 3.787, 9.154], [-13.059, 3.787, 9.154], [-0.362, 0.016, 9.394], [-7.61, 0.016, 9.394], [-4.152, 5.023, 9.566], [-11.4, 5.023, 9.566], [-2.184, 0.693, 9.977], [-9.432, 0.693, 9.977], [-0.676, 3.235, 10.455], [-7.925, 3.232, 10.443], [-5.972, 2.506, 10.824], [-13.219, 2.506, 10.828], [-2.504, 2.522, 10.985], [-9.75, 2.528, 10.978], [-4.316, 1.255, 11.242], [-11.562, 1.254, 11.249], [-7.043, 0.717, 11.294], [-14.297, 0.714, 11.307], [-4.211, 3.774, 11.335], [-11.472, 3.773, 11.334], [-2.161, 1.263, 12.711], [-9.376, 1.287, 12.697], [-6.477, 3.263, 12.707], [-13.732, 3.232, 12.73], [-2.071, 3.77, 12.813], [-9.323, 3.791, 12.784], [-3.851, -0.007, 13.081], [-11.078, 0.004, 13.082], [-0.38, 5.008, 13.134], [-7.626, 5.031, 13.13], [-5.662, 0.718, 13.633], [-12.902, 0.679, 13.645], [-4.169, 3.326, 14.321], [-11.41, 3.305, 14.316], [-2.184, 2.444, 14.445], [-9.424, 2.482, 14.426], [-6.076, 2.531, 14.514], [-13.316, 2.481, 14.513], [-0.524, 1.261, 14.69], [-7.762, 1.28, 14.726], [-3.28, 0.81, 14.926], [-10.458, 0.796, 14.892], [-0.468, 3.692, 14.933], [-7.722, 3.733, 14.885], [-1.635, 0.938, 18.009], [-0.23, 3.536, 17.349], [-4.407, 0.691, 16.918], [-3.048, 3.397, 18.047], [-7.375, 0.632, 17.134], [-5.892, 3.157, 17.838], [-10.331, 0.712, 17.167], [-8.923, 3.173, 17.92], [-13.219, 0.931, 17.882], [-11.814, 3.372, 17.633], [-3.078, 1.79, 20.779], [-1.602, 4.32, 20.851], [-5.974, 1.774, 20.861], [-4.536, 4.327, 20.545], [-8.834, 1.778, 20.889], [-7.401, 4.343, 20.207], [-11.714, 1.792, 20.553], [-10.277, 4.315, 20.664], [-0.138, 1.81, 20.714], [-13.184, 4.314, 20.67], [-1.605, 0.955, 23.647], [-0.155, 3.477, 23.647], [-4.504, 0.955, 23.647], [-3.054, 3.477, 23.647], [-7.403, 0.955, 23.647], [-5.954, 3.477, 23.647], [-10.302, 0.955, 23.647], [-8.853, 3.477, 23.647], [-13.202, 0.955, 23.647], [-11.752, 3.477, 23.647], [-3.054, 1.796, 26.433], [-1.605, 4.318, 26.433], [-5.954, 1.796, 26.433], [-4.504, 4.318, 26.433], [-8.853, 1.796, 26.433], [-7.403, 4.318, 26.433], [-11.752, 1.796, 26.433], [-10.302, 4.318, 26.433], [-0.155, 1.796, 26.433], [-13.202, 4.318, 26.433]]}, "structure_relaxed_by_DFT": {"cell_angstrom": [[0.0, 5.045, 0.0], [-14.496, 0.0, 0.0], [0.0, 0.0, 31.933]], "elements": ["O", "O", "O", "O", "O", "O", "Hf", "Hf", "Hf", "Hf", "O", "O", "O", "O", "Hf", "Hf", "Hf", "Hf", "O", "O", "O", "O", "O", "O", "O", "O", "O", "O", "O", "O", "Hf", "Hf", "Hf", "Hf", "O", "O", "O", "O", "Hf", "Hf", "Hf", "Hf", "O", "O", "O", "O", "O", "O", "O", "O", "O", "O", "O", "O", "Hf", "Hf", "Hf", "Hf", "O", "O", "O", "O", "Hf", "Hf", "Hf", "Hf", "O", "O", "O", "O", "O", "O", "Cd", "Cd", "Cd", "Cd", "Cd", "Cd", "Cd", "Cd", "Cd", "Cd", "Cd", "Cd", "Cd", "Cd", "Cd", "Cd", "Cd", "Cd", "Cd", "Cd", "Cd", "Cd", "Cd", "Cd", "Cd", "Cd", "Cd", "Cd", "Cd", "Cd", "Cd", "Cd", "Cd", "Cd", "Cd", "Cd", "Cd", "Cd", "Cd", "Cd"], "positions_angstrom": [[-2.454, 1.201, 5.5], [-9.702, 1.201, 5.5], [-6.848, 3.395, 5.515], [-14.096, 3.395, 5.515], [-2.361, 3.814, 5.672], [-9.609, 3.814, 5.672], [-4.039, 0.007, 5.947], [-11.287, 0.007, 5.947], [-0.706, 4.972, 5.973], [-7.954, 4.972, 5.973], [-5.944, 0.827, 6.04], [-13.192, 0.827, 6.04], [-4.441, 3.233, 6.796], [-11.689, 3.233, 6.796], [-2.484, 2.509, 7.228], [-9.733, 2.509, 7.228], [-6.286, 2.542, 7.247], [-13.534, 2.542, 7.247], [-0.796, 1.267, 7.596], [-8.044, 1.267, 7.596], [-3.631, 0.718, 7.706], [-10.879, 0.718, 7.706], [-0.757, 3.81, 7.702], [-8.005, 3.81, 7.702], [-5.897, 1.255, 9.059], [-13.146, 1.255, 9.059], [-3.083, 3.217, 9.101], [-10.331, 3.217, 9.101], [-5.81, 3.787, 9.154], [-13.059, 3.787, 9.154], [-0.362, 0.016, 9.394], [-7.61, 0.016, 9.394], [-4.152, 5.023, 9.566], [-11.4, 5.023, 9.566], [-2.184, 0.693, 9.977], [-9.432, 0.693, 9.977], [-0.677, 3.22, 10.425], [-7.926, 3.216, 10.412], [-5.972, 2.51, 10.828], [-13.221, 2.51, 10.836], [-2.5, 2.529, 10.995], [-9.748, 2.536, 10.985], [-4.318, 1.259, 11.226], [-11.564, 1.258, 11.236], [-7.031, 0.703, 11.274], [-14.284, 0.7, 11.289], [-4.208, 3.775, 11.317], [-11.47, 3.775, 11.318], [-2.156, 1.271, 12.692], [-9.371, 1.294, 12.675], [-6.47, 3.265, 12.682], [-13.718, 3.229, 12.709], [-2.061, 3.776, 12.791], [-9.317, 3.796, 12.754], [-3.854, 0.007, 13.074], [-11.082, 0.009, 13.077], [-0.377, 5.011, 13.136], [-7.631, 5.037, 13.128], [-5.672, 0.726, 13.607], [-12.906, 0.683, 13.633], [-4.165, 3.323, 14.26], [-11.405, 3.3, 14.27], [-2.187, 2.462, 14.441], [-9.423, 2.498, 14.416], [-6.068, 2.535, 14.491], [-13.308, 2.477, 14.508], [-0.534, 1.275, 14.671], [-7.763, 1.295, 14.702], [-3.301, 0.822, 14.878], [-10.457, 0.795, 14.848], [-0.442, 3.709, 14.886], [-7.712, 3.744, 14.832], [-1.582, 0.939, 17.69], [-0.169, 3.517, 17.326], [-4.408, 0.788, 16.92], [-3.036, 3.408, 17.73], [-7.347, 0.759, 17.131], [-5.885, 3.318, 17.677], [-10.267, 0.774, 17.144], [-8.829, 3.279, 17.687], [-13.153, 0.908, 17.634], [-11.733, 3.39, 17.468], [-3.045, 1.76, 20.433], [-1.575, 4.289, 20.436], [-5.94, 1.748, 20.431], [-4.487, 4.297, 20.313], [-8.827, 1.746, 20.479], [-7.386, 4.29, 20.212], [-11.706, 1.77, 20.32], [-10.283, 4.292, 20.326], [-0.117, 1.784, 20.366], [-13.171, 4.284, 20.386], [-1.582, 0.92, 23.185], [-0.132, 3.442, 23.185], [-4.481, 0.92, 23.185], [-3.032, 3.442, 23.185], [-7.38, 0.92, 23.185], [-5.931, 3.442, 23.185], [-10.28, 0.92, 23.185], [-8.83, 3.442, 23.185], [-13.179, 0.92, 23.185], [-11.729, 3.442, 23.185], [-3.032, 1.76, 25.97], [-1.582, 4.283, 25.97], [-5.931, 1.76, 25.97], [-4.481, 4.283, 25.97], [-8.83, 1.76, 25.97], [-7.38, 4.283, 25.97], [-11.729, 1.76, 25.97], [-10.28, 4.283, 25.97], [-0.132, 1.76, 25.97], [-13.179, 4.283, 25.97]]}, "run_times": ["search of a film's placings with PET-MAD (112 atoms): 116 s on 16 vCPUs (AMD EPYC).", "r²SCAN+rVV10 relaxation of a slab, 5 runs (40 to 112 atoms): 57 to 1,717 s each on 16 vCPUs (AMD EPYC).", "r²SCAN+rVV10 levels of a slab (112 atoms): 218 s on 16 vCPUs (Intel Xeon)."]}